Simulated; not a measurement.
{"material": "amorphous Zr₀.₇Si₀.₃O₁.₄₅N₀.₃₆ on GaN", "family": "amorphous insulators on GaN and silicon carbide", "design": {"channel": "GaN", "host": "Zr", "guest": "Si", "share": 0.3, "nitrogen": 0.2}, "what": "one periodic stack of amorphous Zr₀.₇Si₀.₃O₁.₄₅N₀.₃₆ and GaN(0001), with two interfaces", "formula": "Ga120Zr28H18N136O65Si12", "method": "Quenched from the melt with the learned potential PET-MAD, and partly relaxed in r²SCAN with the channel's inner planes held. The barriers use this stack's line-up, HSE06 edges for the channel, and dielectric-dependent PBE0 edges for the vibrating glass. The channel is two mirrored halves, whose backs are capped with hydrogen and face each other across a gap.", "check_against_measurements": {"summary": "Barriers for holes were compared with 18 photoemission values from three groups, mostly of simple oxides on GaN. A change of insulator within one group's values was 0.63 eV off, against 1.03 eV for predicting no change, but among the metal oxides alone it was hardly better than predicting no change. Barriers for electrons failed the same check (1.6 eV off, no better than no change), and oxynitrides, the interface's own dipole and the other properties are unchecked.", "properties": {"barrier for holes": {"bar": "missed, with an error in a change of 0.63 eV, where 0.5 was allowed and predicting no change gives 1.03", "least_change_taken_as_resolved": "0.65 eV"}}, "failed": {"barrier for electrons": "an error in a change of 1.63 eV, against a bar of 0.50 and 1.60 for predicting no change"}}, "known_limit": "Against 12 measured cases on GaN and SiC, ten of this method's conduction edges were within about 0.8 eV, as often high as low. MgO's was about 3 eV too low, and that of an oxide of Al and Ti 1.5 eV too high. So a change in the barrier for electrons between insulators was no better than predicting none.", "caveats": ["By our own rule, a cell is partly crystallised if its cations' strongest Bragg peak is over half a perfect crystal's. Glassy ones have 0.15 to 0.4 of it, and some lie between.", "The hybrid's gaps of these glasses can miss those of real films by about 2 eV either way. Silica's is 9.9 eV against a measured 8.9 (Afanas'ev and Stesmans, 2000), and MgO's barriers on GaN are 2.3 eV for holes and 0.1 for electrons, against a measured 1.2 and 2.8 (Supardan and colleagues, 2019)."], "against_photoemission": "This very pair wasn't compared. In the check's ZrO₂ on GaN, the insulator's conduction edge over the channel's valence edge is 0.32 eV below one group's measured value, and the barrier for holes is 0.75 eV above one group's measured value. Nitrogen moves the valence edge, and this design may miss by another amount.", "quench_ps": 13.8, "partly_crystallised": false, "strongest_bragg_peak_of_the_cations": 0.272, "barriers_ev": {"electrons": 1.426, "holes": 0.154}, "r2scan_gap_at_one_k_point_ev": 2.049, "largest_force_left_ev_angstrom": 0.045, "structure_from_learned_potential": {"lattice_angstrom": [[9.567, 5.524, 0.0], [-9.567, 5.524, 0.0], [0.0, 0.0, 46.586]], "sites_fractional": [["Ga", 0.0012, 0.5037, 0.601], ["Ga", 0.1726, 0.8394, 0.6028], ["Ga", 0.0024, 0.0012, 0.603], ["Ga", 0.1676, 0.3357, 0.6014], ["Ga", 0.3344, 0.665, 0.6001], ["Ga", 0.3385, 0.168, 0.6027], ["Ga", 0.4991, 0.4987, 0.6041], ["Ga", 0.6656, 0.8317, 0.6011], ["Ga", 0.5018, 0.9978, 0.6017], ["Ga", 0.6659, 0.3365, 0.6004], ["Ga", 0.8371, 0.671, 0.6038], ["Ga", 0.8363, 0.1715, 0.6014], ["N", 0.1687, 0.6699, 0.5885], ["N", 0.3381, 0.0022, 0.5881], ["N", 0.1681, 0.1667, 0.5893], ["N", 0.3349, 0.4988, 0.5879], ["N", 0.5021, 0.8321, 0.5868], ["N", 0.5006, 0.3349, 0.5875], ["N", 0.6679, 0.6656, 0.5897], ["N", 0.8344, 0.0012, 0.5898], ["N", 0.668, 0.1689, 0.5889], ["N", 0.8332, 0.5038, 0.5885], ["N", 0.002, 0.8362, 0.5888], ["N", 0.0021, 0.3376, 0.5877], ["Ga", 0.1671, 0.6676, 0.5465], ["Ga", 0.3339, 0.0004, 0.5465], ["Ga", 0.1671, 0.1664, 0.5469], ["Ga", 0.3341, 0.4996, 0.5464], ["Ga", 0.5003, 0.8333, 0.5457], ["Ga", 0.4995, 0.3336, 0.5463], ["Ga", 0.6666, 0.6656, 0.5471], ["Ga", 0.8338, 1.0, 0.5468], ["Ga", 0.6664, 0.1667, 0.5465], ["Ga", 0.8332, 0.501, 0.5464], ["Ga", 0.0002, 0.8336, 0.5469], ["Ga", 0.0007, 0.3342, 0.5461], ["N", 0.0, 0.5, 0.5328], ["N", 0.1667, 0.8333, 0.5328], ["N", 0.0, 0.0, 0.5328], ["N", 0.1667, 0.3333, 0.5328], ["N", 0.3333, 0.6667, 0.5328], ["N", 0.3333, 0.1667, 0.5328], ["N", 0.5, 0.5, 0.5328], ["N", 0.6667, 0.8333, 0.5328], ["N", 0.5, 0.0, 0.5328], ["N", 0.6667, 0.3333, 0.5328], ["N", 0.8333, 0.6667, 0.5328], ["N", 0.8333, 0.1667, 0.5328], ["Ga", 0.0, 0.5, 0.4908], ["Ga", 0.1667, 0.8333, 0.4908], ["Ga", 0.0, 0.0, 0.4908], ["Ga", 0.1667, 0.3333, 0.4908], ["Ga", 0.3333, 0.6667, 0.4908], ["Ga", 0.3333, 0.1667, 0.4908], ["Ga", 0.5, 0.5, 0.4908], ["Ga", 0.6667, 0.8333, 0.4908], ["Ga", 0.5, 0.0, 0.4908], ["Ga", 0.6667, 0.3333, 0.4908], ["Ga", 0.8333, 0.6667, 0.4908], ["Ga", 0.8333, 0.1667, 0.4908], ["N", 0.1667, 0.6667, 0.477], ["N", 0.3333, 1.0, 0.477], ["N", 0.1667, 0.1667, 0.477], ["N", 0.3333, 0.5, 0.477], ["N", 0.5, 0.8333, 0.477], ["N", 0.5, 0.3333, 0.477], ["N", 0.6667, 0.6667, 0.477], ["N", 0.8333, 1.0, 0.477], ["N", 0.6667, 0.1667, 0.477], ["N", 0.8333, 0.5, 0.477], ["N", 0.0, 0.8333, 0.477], ["N", 1.0, 0.3333, 0.477], ["Ga", 0.1667, 0.6667, 0.435], ["Ga", 0.3333, 1.0, 0.435], ["Ga", 0.1667, 0.1667, 0.435], ["Ga", 0.3333, 0.5, 0.435], ["Ga", 0.5, 0.8333, 0.435], ["Ga", 0.5, 0.3333, 0.435], ["Ga", 0.6667, 0.6667, 0.435], ["Ga", 0.8333, 1.0, 0.435], ["Ga", 0.6667, 0.1667, 0.435], ["Ga", 0.8333, 0.5, 0.435], ["Ga", 0.0, 0.8333, 0.435], ["Ga", 1.0, 0.3333, 0.435], ["N", 0.0, 0.5, 0.4213], ["N", 0.1667, 0.8333, 0.4213], ["N", 0.0, 0.0, 0.4213], ["N", 0.1667, 0.3333, 0.4213], ["N", 0.3333, 0.6667, 0.4213], ["N", 0.3333, 0.1667, 0.4213], ["N", 0.5, 0.5, 0.4213], ["N", 0.6667, 0.8333, 0.4213], ["N", 0.5, 0.0, 0.4213], ["N", 0.6667, 0.3333, 0.4213], ["N", 0.8333, 0.6667, 0.4213], ["N", 0.8333, 0.1667, 0.4213], ["Ga", 0.0, 0.5, 0.3793], ["Ga", 0.1667, 0.8333, 0.3793], ["Ga", 0.0, 0.0, 0.3793], ["Ga", 0.1667, 0.3333, 0.3793], ["Ga", 0.3333, 0.6667, 0.3793], ["Ga", 0.3333, 0.1667, 0.3793], ["Ga", 0.5, 0.5, 0.3793], ["Ga", 0.6667, 0.8333, 0.3793], ["Ga", 0.5, 0.0, 0.3793], ["Ga", 0.6667, 0.3333, 0.3793], ["Ga", 0.8333, 0.6667, 0.3793], ["Ga", 0.8333, 0.1667, 0.3793], ["N", 0.1667, 0.6667, 0.3655], ["N", 0.3333, 1.0, 0.3655], ["N", 0.1667, 0.1667, 0.3655], ["N", 0.3333, 0.5, 0.3655], ["N", 0.5, 0.8333, 0.3655], ["N", 0.5, 0.3333, 0.3655], ["N", 0.6667, 0.6667, 0.3655], ["N", 0.8333, 1.0, 0.3655], ["N", 0.6667, 0.1667, 0.3655], ["N", 0.8333, 0.5, 0.3655], ["N", 0.0, 0.8333, 0.3655], ["N", 1.0, 0.3333, 0.3655], ["H", 0.3333, 1.0, 0.3436], ["H", 0.1667, 0.1667, 0.3436], ["H", 0.3333, 0.5, 0.3436], ["H", 0.5, 0.8333, 0.3436], ["H", 0.6667, 0.6667, 0.3436], ["H", 0.6667, 0.1667, 0.3436], ["H", 0.8333, 0.5, 0.3436], ["H", 0.0, 0.8333, 0.3436], ["H", 1.0, 0.3333, 0.3436], ["Ga", 0.996, 0.4991, 0.9986], ["Ga", 0.1654, 0.8332, 0.0072], ["Ga", 0.9953, 0.0026, 0.9978], ["Ga", 0.1613, 0.3301, 0.9976], ["Ga", 0.3325, 0.6647, 0.0016], ["Ga", 0.3324, 0.1688, 0.0013], ["Ga", 0.4943, 0.4972, 0.9989], ["Ga", 0.6598, 0.8305, 0.9967], ["Ga", 0.4962, 0.9933, 0.0016], ["Ga", 0.6649, 0.334, 0.0011], ["Ga", 0.828, 0.6683, 0.9989], ["Ga", 0.8311, 0.168, 0.9995], ["N", 0.1648, 0.6658, 0.0143], ["N", 0.331, 0.0012, 0.015], ["N", 0.1626, 0.1643, 0.0132], ["N", 0.3276, 0.4944, 0.0134], ["N", 0.4987, 0.8287, 0.0149], ["N", 0.4991, 0.335, 0.0144], ["N", 0.6608, 0.6649, 0.0129], ["N", 0.8268, 0.9971, 0.0131], ["N", 0.6636, 0.1653, 0.0138], ["N", 0.8313, 0.504, 0.0132], ["N", 0.9972, 0.835, 0.0125], ["N", 0.9984, 0.3344, 0.0139], ["Ga", 0.1663, 0.6646, 0.0566], ["Ga", 0.3347, 0.0018, 0.057], ["Ga", 0.1654, 0.1665, 0.0552], ["Ga", 0.3325, 0.4981, 0.0553], ["Ga", 0.5011, 0.8325, 0.0561], ["Ga", 0.5005, 0.3345, 0.056], ["Ga", 0.6652, 0.6667, 0.0549], ["Ga", 0.8316, 0.9993, 0.0549], ["Ga", 0.6674, 0.1668, 0.0557], ["Ga", 0.8335, 0.501, 0.0553], ["Ga", 0.9976, 0.8339, 0.0559], ["Ga", 0.0002, 0.3332, 0.0553], ["N", 0.0, 0.5, 0.0695], ["N", 0.1667, 0.8333, 0.0695], ["N", 0.0, 0.0, 0.0695], ["N", 0.1667, 0.3333, 0.0695], ["N", 0.3333, 0.6667, 0.0695], ["N", 0.3333, 0.1667, 0.0695], ["N", 0.5, 0.5, 0.0695], ["N", 0.6667, 0.8333, 0.0695], ["N", 0.5, 0.0, 0.0695], ["N", 0.6667, 0.3333, 0.0695], ["N", 0.8333, 0.6667, 0.0695], ["N", 0.8333, 0.1667, 0.0695], ["Ga", 0.0, 0.5, 0.1115], ["Ga", 0.1667, 0.8333, 0.1115], ["Ga", 0.0, 0.0, 0.1115], ["Ga", 0.1667, 0.3333, 0.1115], ["Ga", 0.3333, 0.6667, 0.1115], ["Ga", 0.3333, 0.1667, 0.1115], ["Ga", 0.5, 0.5, 0.1115], ["Ga", 0.6667, 0.8333, 0.1115], ["Ga", 0.5, 0.0, 0.1115], ["Ga", 0.6667, 0.3333, 0.1115], ["Ga", 0.8333, 0.6667, 0.1115], ["Ga", 0.8333, 0.1667, 0.1115], ["N", 0.1667, 0.6667, 0.1252], ["N", 0.3333, 1.0, 0.1252], ["N", 0.1667, 0.1667, 0.1252], ["N", 0.3333, 0.5, 0.1252], ["N", 0.5, 0.8333, 0.1252], ["N", 0.5, 0.3333, 0.1252], ["N", 0.6667, 0.6667, 0.1252], ["N", 0.8333, 1.0, 0.1252], ["N", 0.6667, 0.1667, 0.1252], ["N", 0.8333, 0.5, 0.1252], ["N", 0.0, 0.8333, 0.1252], ["N", 1.0, 0.3333, 0.1252], ["Ga", 0.1667, 0.6667, 0.1673], ["Ga", 0.3333, 1.0, 0.1673], ["Ga", 0.1667, 0.1667, 0.1673], ["Ga", 0.3333, 0.5, 0.1673], ["Ga", 0.5, 0.8333, 0.1673], ["Ga", 0.5, 0.3333, 0.1673], ["Ga", 0.6667, 0.6667, 0.1673], ["Ga", 0.8333, 1.0, 0.1673], ["Ga", 0.6667, 0.1667, 0.1673], ["Ga", 0.8333, 0.5, 0.1673], ["Ga", 0.0, 0.8333, 0.1673], ["Ga", 1.0, 0.3333, 0.1673], ["N", 0.0, 0.5, 0.181], ["N", 0.1667, 0.8333, 0.181], ["N", 0.0, 0.0, 0.181], ["N", 0.1667, 0.3333, 0.181], ["N", 0.3333, 0.6667, 0.181], ["N", 0.3333, 0.1667, 0.181], ["N", 0.5, 0.5, 0.181], ["N", 0.6667, 0.8333, 0.181], ["N", 0.5, 0.0, 0.181], ["N", 0.6667, 0.3333, 0.181], ["N", 0.8333, 0.6667, 0.181], ["N", 0.8333, 0.1667, 0.181], ["Ga", 0.0, 0.5, 0.223], ["Ga", 0.1667, 0.8333, 0.223], ["Ga", 0.0, 0.0, 0.223], ["Ga", 0.1667, 0.3333, 0.223], ["Ga", 0.3333, 0.6667, 0.223], ["Ga", 0.3333, 0.1667, 0.223], ["Ga", 0.5, 0.5, 0.223], ["Ga", 0.6667, 0.8333, 0.223], ["Ga", 0.5, 0.0, 0.223], ["Ga", 0.6667, 0.3333, 0.223], ["Ga", 0.8333, 0.6667, 0.223], ["Ga", 0.8333, 0.1667, 0.223], ["N", 0.1667, 0.6667, 0.2367], ["N", 0.3333, 1.0, 0.2367], ["N", 0.1667, 0.1667, 0.2367], ["N", 0.3333, 0.5, 0.2367], ["N", 0.5, 0.8333, 0.2367], ["N", 0.5, 0.3333, 0.2367], ["N", 0.6667, 0.6667, 0.2367], ["N", 0.8333, 1.0, 0.2367], ["N", 0.6667, 0.1667, 0.2367], ["N", 0.8333, 0.5, 0.2367], ["N", 0.0, 0.8333, 0.2367], ["N", 1.0, 0.3333, 0.2367], ["H", 0.3333, 1.0, 0.2586], ["H", 0.1667, 0.1667, 0.2586], ["H", 0.3333, 0.5, 0.2586], ["H", 0.5, 0.8333, 0.2586], ["H", 0.6667, 0.6667, 0.2586], ["H", 0.6667, 0.1667, 0.2586], ["H", 0.8333, 0.5, 0.2586], ["H", 0.0, 0.8333, 0.2586], ["H", 1.0, 0.3333, 0.2586], ["O", 0.8615, 0.2047, 0.6406], ["O", 0.5639, 0.2885, 0.8528], ["O", 0.296, 0.053, 0.7055], ["Zr", 0.3154, 0.4054, 0.67], ["N", 0.8838, 0.2543, 0.8057], ["N", 0.9984, 0.508, 0.9589], ["Zr", 0.0341, 0.6929, 0.6654], ["Zr", 0.5077, 0.1386, 0.9403], ["N", 0.8258, 0.0031, 0.6903], ["Zr", 0.8277, 0.3435, 0.6661], ["Zr", 0.142, 0.8868, 0.7344], ["N", 0.964, 0.0064, 0.9569], ["Si", 0.8242, 0.8536, 0.9454], ["Si", 0.5129, 0.8647, 0.8347], ["N", 0.4689, 0.9641, 0.9626], ["O", 0.5977, 0.781, 0.8413], ["O", 0.7166, 0.5024, 0.7534], ["Zr", 0.8274, 0.4057, 0.9303], ["Zr", 0.1447, 0.901, 0.8376], ["Zr", 0.8783, 0.5616, 0.863], ["N", 0.362, 0.177, 0.6435], ["O", 0.5378, 0.1912, 0.7331], ["O", 0.041, 0.9406, 0.7599], ["Si", 0.534, 0.416, 0.843], ["O", 0.152, 0.7961, 0.8036], ["Zr", 0.7268, 0.554, 0.7943], ["O", 0.4995, 0.4199, 0.908], ["N", 0.8673, 0.5083, 0.6968], ["O", 0.6451, 0.814, 0.6431], ["O", 0.2883, 0.0838, 0.815], ["O", 0.6556, 0.343, 0.6422], ["Zr", 0.7218, 0.2429, 0.8285], ["O", 0.1746, 0.6621, 0.6926], ["Si", 0.5153, 0.0736, 0.7571], ["O", 0.8611, 0.343, 0.8611], ["O", 0.5531, 0.6763, 0.8972], ["O", 0.4001, 0.4235, 0.8543], ["O", 0.7141, 0.6834, 0.6999], ["O", 0.8555, 0.0114, 0.771], ["O", 0.9897, 0.3464, 0.6892], ["O", 0.1594, 0.3389, 0.6411], ["O", 0.9171, 0.758, 0.8521], ["O", 0.4522, 0.8365, 0.802], ["O", 0.6649, 0.3256, 0.9611], ["O", 0.0455, 0.2151, 0.8449], ["Zr", 0.1634, 0.5161, 0.9371], ["Zr", 0.6915, 0.5052, 0.7125], ["Si", 0.0016, 0.0533, 0.8464], ["N", 0.5255, 0.4117, 0.806], ["O", 0.1958, 0.297, 0.7934], ["O", 0.4815, 0.4807, 0.9585], ["Zr", 0.7416, 0.7762, 0.8679], ["O", 0.3777, 0.1505, 0.9093], ["Si", 0.9211, 0.9216, 0.7834], ["O", 0.92, 0.3289, 0.7448], ["N", 0.1475, 0.3093, 0.9562], ["O", 0.1691, 0.4733, 0.8528], ["O", 0.2929, 0.9192, 0.8695], ["O", 0.0022, 0.9853, 0.8142], ["O", 0.1658, 0.545, 0.7881], ["O", 0.2327, 0.4047, 0.9037], ["Zr", 0.0165, 0.5031, 0.7228], ["Zr", 0.3331, 0.3, 0.9304], ["O", 0.174, 0.205, 0.6857], ["O", 0.3231, 0.706, 0.7388], ["Zr", 0.2711, 0.7455, 0.7803], ["O", 0.1149, 0.034, 0.8635], ["N", 0.4937, 0.3386, 0.6929], ["O", 0.976, 0.5164, 0.6403], ["O", 0.0, 0.0086, 0.6449], ["Si", 0.3305, 0.6871, 0.705], ["O", 0.9686, 0.1704, 0.9113], ["Zr", 0.3372, 0.2441, 0.7905], ["O", 0.0014, 0.4485, 0.9063], ["Zr", 0.4903, 0.102, 0.8775], ["N", 0.6565, 0.8179, 0.9544], ["N", 0.2867, 0.6857, 0.9059], ["O", 0.855, 0.1863, 0.9597], ["Zr", 0.0984, 0.3798, 0.8126], ["N", 0.5839, 0.0377, 0.8445], ["O", 0.8606, 0.7035, 0.6441], ["Si", 0.2543, 0.7555, 0.8766], ["O", 0.3646, 0.6691, 0.6392], ["O", 0.3484, 0.9608, 0.758], ["O", 0.0347, 0.8488, 0.6943], ["O", 0.6773, 0.1787, 0.6861], ["O", 0.0719, 0.6909, 0.7445], ["Zr", 0.6486, 0.005, 0.7012], ["O", 0.0944, 0.6805, 0.8637], ["Zr", 0.191, 0.0296, 0.6658], ["Zr", 0.0188, 0.313, 0.8802], ["O", 0.8472, 0.9761, 0.8595], ["O", 0.3444, 0.2407, 0.7463], ["O", 0.7969, 0.5414, 0.9054], ["O", 0.6154, 0.0137, 0.7439], ["O", 0.8094, 0.8046, 0.9115], ["O", 0.6754, 0.5627, 0.8529], ["Zr", 0.3595, 0.5579, 0.8753], ["O", 0.3673, 0.7477, 0.8537], ["O", 0.3602, 0.1846, 0.9621], ["O", 0.4993, 0.9769, 0.9078], ["O", 0.8171, 0.4786, 0.8205], ["N", 0.489, 0.465, 0.644], ["Zr", 0.9895, 0.1782, 0.6702], ["O", 0.32, 0.5374, 0.6985], ["O", 0.3314, 0.6562, 0.9618], ["N", 0.4752, 0.8176, 0.6882], ["O", 0.5165, 0.959, 0.6395], ["O", 0.6625, 0.2354, 0.9091], ["N", 0.1698, 0.8591, 0.6428], ["Si", 0.4116, 0.2079, 0.7188], ["Zr", 0.8088, 0.8268, 0.6705], ["Zr", 0.8092, 0.1622, 0.7689], ["O", 0.616, 0.1579, 0.7843], ["Si", 0.9831, 0.1675, 0.9461], ["O", 0.8191, 0.7069, 0.9594], ["Zr", 0.6332, 0.5915, 0.9272], ["Si", 0.492, 0.812, 0.652], ["O", 0.8082, 0.7591, 0.7887], ["Zr", 0.4752, 0.8243, 0.9354], ["Si", 0.5064, 0.3261, 0.6551]]}, "structure_after_r2scan": {"lattice_angstrom": [[9.567, 5.524, 0.0], [-9.567, 5.524, 0.0], [0.0, 0.0, 46.586]], "sites_fractional": [["Ga", 0.0016, 0.5025, 0.6013], ["Ga", 0.1726, 0.8383, 0.603], ["Ga", 0.0029, 0.0005, 0.6032], ["Ga", 0.1684, 0.3349, 0.6015], ["Ga", 0.3355, 0.664, 0.6004], ["Ga", 0.3399, 0.1674, 0.6027], ["Ga", 0.5002, 0.498, 0.6044], ["Ga", 0.6668, 0.8309, 0.6016], ["Ga", 0.5026, 0.9964, 0.6021], ["Ga", 0.6667, 0.3357, 0.6007], ["Ga", 0.8378, 0.6705, 0.6039], ["Ga", 0.8369, 0.1705, 0.6018], ["N", 0.1696, 0.6688, 0.5888], ["N", 0.3392, 0.0011, 0.5882], ["N", 0.169, 0.166, 0.5893], ["N", 0.336, 0.498, 0.588], ["N", 0.5033, 0.8313, 0.5869], ["N", 0.5019, 0.3345, 0.5876], ["N", 0.6688, 0.6653, 0.5897], ["N", 0.8351, 0.0006, 0.5899], ["N", 0.6685, 0.168, 0.5891], ["N", 0.8338, 0.503, 0.5886], ["N", 0.0025, 0.8356, 0.5887], ["N", 0.0026, 0.3366, 0.5878], ["Ga", 0.1672, 0.6675, 0.5467], ["Ga", 0.3341, 0.0002, 0.5467], ["Ga", 0.1671, 0.1663, 0.547], ["Ga", 0.3342, 0.4995, 0.5465], ["Ga", 0.5005, 0.8332, 0.5459], ["Ga", 0.4997, 0.3336, 0.5464], ["Ga", 0.6667, 0.6656, 0.5473], ["Ga", 0.8338, 0.9999, 0.5469], ["Ga", 0.6664, 0.1666, 0.5467], ["Ga", 0.8332, 0.501, 0.5466], ["Ga", 0.0002, 0.8335, 0.547], ["Ga", 0.0008, 0.3342, 0.5463], ["N", 0.0, 0.5, 0.5328], ["N", 0.1667, 0.8333, 0.5328], ["N", 0.0, 0.0, 0.5328], ["N", 0.1667, 0.3333, 0.5328], ["N", 0.3333, 0.6667, 0.5328], ["N", 0.3333, 0.1667, 0.5328], ["N", 0.5, 0.5, 0.5328], ["N", 0.6667, 0.8333, 0.5328], ["N", 0.5, 0.0, 0.5328], ["N", 0.6667, 0.3333, 0.5328], ["N", 0.8333, 0.6667, 0.5328], ["N", 0.8333, 0.1667, 0.5328], ["Ga", 0.0, 0.5, 0.4908], ["Ga", 0.1667, 0.8333, 0.4908], ["Ga", 0.0, 0.0, 0.4908], ["Ga", 0.1667, 0.3333, 0.4908], ["Ga", 0.3333, 0.6667, 0.4908], ["Ga", 0.3333, 0.1667, 0.4908], ["Ga", 0.5, 0.5, 0.4908], ["Ga", 0.6667, 0.8333, 0.4908], ["Ga", 0.5, 0.0, 0.4908], ["Ga", 0.6667, 0.3333, 0.4908], ["Ga", 0.8333, 0.6667, 0.4908], ["Ga", 0.8333, 0.1667, 0.4908], ["N", 0.1667, 0.6667, 0.477], ["N", 0.3333, 1.0, 0.477], ["N", 0.1667, 0.1667, 0.477], ["N", 0.3333, 0.5, 0.477], ["N", 0.5, 0.8333, 0.477], ["N", 0.5, 0.3333, 0.477], ["N", 0.6667, 0.6667, 0.477], ["N", 0.8333, 1.0, 0.477], ["N", 0.6667, 0.1667, 0.477], ["N", 0.8333, 0.5, 0.477], ["N", 0.0, 0.8333, 0.477], ["N", 1.0, 0.3333, 0.477], ["Ga", 0.1667, 0.6667, 0.435], ["Ga", 0.3333, 1.0, 0.435], ["Ga", 0.1667, 0.1667, 0.435], ["Ga", 0.3333, 0.5, 0.435], ["Ga", 0.5, 0.8333, 0.435], ["Ga", 0.5, 0.3333, 0.435], ["Ga", 0.6667, 0.6667, 0.435], ["Ga", 0.8333, 1.0, 0.435], ["Ga", 0.6667, 0.1667, 0.435], ["Ga", 0.8333, 0.5, 0.435], ["Ga", 0.0, 0.8333, 0.435], ["Ga", 1.0, 0.3333, 0.435], ["N", 0.0, 0.5, 0.4213], ["N", 0.1667, 0.8333, 0.4213], ["N", 0.0, 0.0, 0.4213], ["N", 0.1667, 0.3333, 0.4213], ["N", 0.3333, 0.6667, 0.4213], ["N", 0.3333, 0.1667, 0.4213], ["N", 0.5, 0.5, 0.4213], ["N", 0.6667, 0.8333, 0.4213], ["N", 0.5, 0.0, 0.4213], ["N", 0.6667, 0.3333, 0.4213], ["N", 0.8333, 0.6667, 0.4213], ["N", 0.8333, 0.1667, 0.4213], ["Ga", 0.0, 0.5, 0.3793], ["Ga", 0.1667, 0.8333, 0.3793], ["Ga", 0.0, 0.0, 0.3793], ["Ga", 0.1667, 0.3333, 0.3793], ["Ga", 0.3333, 0.6667, 0.3793], ["Ga", 0.3333, 0.1667, 0.3793], ["Ga", 0.5, 0.5, 0.3793], ["Ga", 0.6667, 0.8333, 0.3793], ["Ga", 0.5, 0.0, 0.3793], ["Ga", 0.6667, 0.3333, 0.3793], ["Ga", 0.8333, 0.6667, 0.3793], ["Ga", 0.8333, 0.1667, 0.3793], ["N", 0.1667, 0.6667, 0.3655], ["N", 0.3333, 1.0, 0.3655], ["N", 0.1667, 0.1667, 0.3655], ["N", 0.3333, 0.5, 0.3655], ["N", 0.5, 0.8333, 0.3655], ["N", 0.5, 0.3333, 0.3655], ["N", 0.6667, 0.6667, 0.3655], ["N", 0.8333, 1.0, 0.3655], ["N", 0.6667, 0.1667, 0.3655], ["N", 0.8333, 0.5, 0.3655], ["N", 0.0, 0.8333, 0.3655], ["N", 1.0, 0.3333, 0.3655], ["H", 0.3333, 1.0, 0.3436], ["H", 0.1667, 0.1667, 0.3436], ["H", 0.3333, 0.5, 0.3436], ["H", 0.5, 0.8333, 0.3436], ["H", 0.6667, 0.6667, 0.3436], ["H", 0.6667, 0.1667, 0.3436], ["H", 0.8333, 0.5, 0.3436], ["H", 0.0, 0.8333, 0.3436], ["H", 1.0, 0.3333, 0.3436], ["Ga", 0.9959, 0.4991, 0.9986], ["Ga", 0.1662, 0.8338, 0.0067], ["Ga", 0.9956, 0.0033, 0.9978], ["Ga", 0.1613, 0.3304, 0.9976], ["Ga", 0.3329, 0.6652, 0.0012], ["Ga", 0.3325, 0.1693, 0.0014], ["Ga", 0.4952, 0.4976, 0.999], ["Ga", 0.6604, 0.8309, 0.9967], ["Ga", 0.4965, 0.9937, 0.0012], ["Ga", 0.6651, 0.3343, 0.0011], ["Ga", 0.8286, 0.6693, 0.9988], ["Ga", 0.8316, 0.1681, 0.9995], ["N", 0.1654, 0.6664, 0.0142], ["N", 0.3315, 0.0019, 0.0149], ["N", 0.1628, 0.1647, 0.0132], ["N", 0.3284, 0.4951, 0.0133], ["N", 0.4989, 0.829, 0.0146], ["N", 0.4995, 0.3354, 0.0145], ["N", 0.6613, 0.6653, 0.013], ["N", 0.8273, 0.9977, 0.0132], ["N", 0.6644, 0.1658, 0.0137], ["N", 0.8313, 0.5046, 0.0132], ["N", 0.9978, 0.8357, 0.0125], ["N", 0.9984, 0.3344, 0.0139], ["Ga", 0.1664, 0.6647, 0.0563], ["Ga", 0.3347, 0.0018, 0.0568], ["Ga", 0.1653, 0.1666, 0.0551], ["Ga", 0.3324, 0.4982, 0.0552], ["Ga", 0.5011, 0.8326, 0.0558], ["Ga", 0.5005, 0.3346, 0.0559], ["Ga", 0.6652, 0.6667, 0.0548], ["Ga", 0.8316, 0.9994, 0.0548], ["Ga", 0.6675, 0.1668, 0.0556], ["Ga", 0.8334, 0.501, 0.0552], ["Ga", 0.9977, 0.834, 0.0558], ["Ga", 0.0002, 0.3332, 0.0552], ["N", 0.0, 0.5, 0.0695], ["N", 0.1667, 0.8333, 0.0695], ["N", 0.0, 0.0, 0.0695], ["N", 0.1667, 0.3333, 0.0695], ["N", 0.3333, 0.6667, 0.0695], ["N", 0.3333, 0.1667, 0.0695], ["N", 0.5, 0.5, 0.0695], ["N", 0.6667, 0.8333, 0.0695], ["N", 0.5, 0.0, 0.0695], ["N", 0.6667, 0.3333, 0.0695], ["N", 0.8333, 0.6667, 0.0695], ["N", 0.8333, 0.1667, 0.0695], ["Ga", 0.0, 0.5, 0.1115], ["Ga", 0.1667, 0.8333, 0.1115], ["Ga", 0.0, 0.0, 0.1115], ["Ga", 0.1667, 0.3333, 0.1115], ["Ga", 0.3333, 0.6667, 0.1115], ["Ga", 0.3333, 0.1667, 0.1115], ["Ga", 0.5, 0.5, 0.1115], ["Ga", 0.6667, 0.8333, 0.1115], ["Ga", 0.5, 0.0, 0.1115], ["Ga", 0.6667, 0.3333, 0.1115], ["Ga", 0.8333, 0.6667, 0.1115], ["Ga", 0.8333, 0.1667, 0.1115], ["N", 0.1667, 0.6667, 0.1252], ["N", 0.3333, 1.0, 0.1252], ["N", 0.1667, 0.1667, 0.1252], ["N", 0.3333, 0.5, 0.1252], ["N", 0.5, 0.8333, 0.1252], ["N", 0.5, 0.3333, 0.1252], ["N", 0.6667, 0.6667, 0.1252], ["N", 0.8333, 1.0, 0.1252], ["N", 0.6667, 0.1667, 0.1252], ["N", 0.8333, 0.5, 0.1252], ["N", 0.0, 0.8333, 0.1252], ["N", 1.0, 0.3333, 0.1252], ["Ga", 0.1667, 0.6667, 0.1673], ["Ga", 0.3333, 1.0, 0.1673], ["Ga", 0.1667, 0.1667, 0.1673], ["Ga", 0.3333, 0.5, 0.1673], ["Ga", 0.5, 0.8333, 0.1673], ["Ga", 0.5, 0.3333, 0.1673], ["Ga", 0.6667, 0.6667, 0.1673], ["Ga", 0.8333, 1.0, 0.1673], ["Ga", 0.6667, 0.1667, 0.1673], ["Ga", 0.8333, 0.5, 0.1673], ["Ga", 0.0, 0.8333, 0.1673], ["Ga", 1.0, 0.3333, 0.1673], ["N", 0.0, 0.5, 0.181], ["N", 0.1667, 0.8333, 0.181], ["N", 0.0, 0.0, 0.181], ["N", 0.1667, 0.3333, 0.181], ["N", 0.3333, 0.6667, 0.181], ["N", 0.3333, 0.1667, 0.181], ["N", 0.5, 0.5, 0.181], ["N", 0.6667, 0.8333, 0.181], ["N", 0.5, 0.0, 0.181], ["N", 0.6667, 0.3333, 0.181], ["N", 0.8333, 0.6667, 0.181], ["N", 0.8333, 0.1667, 0.181], ["Ga", 0.0, 0.5, 0.223], ["Ga", 0.1667, 0.8333, 0.223], ["Ga", 0.0, 0.0, 0.223], ["Ga", 0.1667, 0.3333, 0.223], ["Ga", 0.3333, 0.6667, 0.223], ["Ga", 0.3333, 0.1667, 0.223], ["Ga", 0.5, 0.5, 0.223], ["Ga", 0.6667, 0.8333, 0.223], ["Ga", 0.5, 0.0, 0.223], ["Ga", 0.6667, 0.3333, 0.223], ["Ga", 0.8333, 0.6667, 0.223], ["Ga", 0.8333, 0.1667, 0.223], ["N", 0.1667, 0.6667, 0.2367], ["N", 0.3333, 1.0, 0.2367], ["N", 0.1667, 0.1667, 0.2367], ["N", 0.3333, 0.5, 0.2367], ["N", 0.5, 0.8333, 0.2367], ["N", 0.5, 0.3333, 0.2367], ["N", 0.6667, 0.6667, 0.2367], ["N", 0.8333, 1.0, 0.2367], ["N", 0.6667, 0.1667, 0.2367], ["N", 0.8333, 0.5, 0.2367], ["N", 0.0, 0.8333, 0.2367], ["N", 1.0, 0.3333, 0.2367], ["H", 0.3333, 1.0, 0.2586], ["H", 0.1667, 0.1667, 0.2586], ["H", 0.3333, 0.5, 0.2586], ["H", 0.5, 0.8333, 0.2586], ["H", 0.6667, 0.6667, 0.2586], ["H", 0.6667, 0.1667, 0.2586], ["H", 0.8333, 0.5, 0.2586], ["H", 0.0, 0.8333, 0.2586], ["H", 1.0, 0.3333, 0.2586], ["O", 0.862, 0.2022, 0.6409], ["O", 0.5629, 0.2913, 0.8534], ["O", 0.2963, 0.0512, 0.7051], ["Zr", 0.3171, 0.4062, 0.67], ["N", 0.8806, 0.2523, 0.8056], ["N", 0.9968, 0.5085, 0.9591], ["Zr", 0.0345, 0.6898, 0.6653], ["Zr", 0.5057, 0.1392, 0.9404], ["N", 0.8291, 0.0018, 0.6907], ["Zr", 0.8279, 0.3401, 0.6666], ["Zr", 0.1422, 0.888, 0.7342], ["N", 0.9652, 0.0081, 0.9568], ["Si", 0.825, 0.8552, 0.9454], ["Si", 0.5098, 0.8666, 0.8348], ["N", 0.468, 0.9645, 0.9623], ["O", 0.5955, 0.7836, 0.8413], ["O", 0.7173, 0.4998, 0.7534], ["Zr", 0.8247, 0.4063, 0.93], ["Zr", 0.1428, 0.9023, 0.8377], ["Zr", 0.8762, 0.5636, 0.8629], ["N", 0.364, 0.1747, 0.6433], ["O", 0.5368, 0.1897, 0.7333], ["O", 0.0415, 0.9402, 0.76], ["Si", 0.5327, 0.4174, 0.843], ["O", 0.1492, 0.7972, 0.8034], ["Zr", 0.7265, 0.555, 0.7941], ["O", 0.4952, 0.4273, 0.9071], ["N", 0.8693, 0.5067, 0.697], ["O", 0.6489, 0.8141, 0.6434], ["O", 0.288, 0.0858, 0.8154], ["O", 0.6569, 0.3403, 0.6424], ["Zr", 0.7199, 0.2434, 0.8282], ["O", 0.1774, 0.6634, 0.6924], ["Si", 0.514, 0.0716, 0.7571], ["O", 0.86, 0.3443, 0.8608], ["O", 0.5511, 0.6849, 0.8978], ["O", 0.3984, 0.4256, 0.8537], ["O", 0.7159, 0.681, 0.7005], ["O", 0.8559, 0.0125, 0.77], ["O", 0.9923, 0.3453, 0.6895], ["O", 0.1616, 0.3391, 0.6411], ["O", 0.915, 0.7596, 0.8521], ["O", 0.4469, 0.8347, 0.8022], ["O", 0.664, 0.3256, 0.9613], ["O", 0.0426, 0.2168, 0.8448], ["Zr", 0.1619, 0.5193, 0.9369], ["Zr", 0.6917, 0.5016, 0.7127], ["Si", 0.9995, 0.0553, 0.8459], ["N", 0.5263, 0.4111, 0.806], ["O", 0.1969, 0.2998, 0.7938], ["O", 0.4837, 0.4816, 0.9587], ["Zr", 0.7391, 0.7787, 0.8676], ["O", 0.3776, 0.1558, 0.9095], ["Si", 0.92, 0.9222, 0.7829], ["O", 0.9197, 0.3312, 0.7452], ["N", 0.148, 0.3107, 0.9563], ["O", 0.1699, 0.4762, 0.8526], ["O", 0.2907, 0.9219, 0.8699], ["O", 0.9995, 0.9873, 0.8138], ["O", 0.1571, 0.5437, 0.7874], ["O", 0.232, 0.4111, 0.9039], ["Zr", 0.0197, 0.5031, 0.7231], ["Zr", 0.3334, 0.3037, 0.9307], ["O", 0.1767, 0.2053, 0.6857], ["O", 0.3237, 0.7057, 0.7389], ["Zr", 0.2665, 0.7449, 0.7801], ["O", 0.113, 0.036, 0.863], ["N", 0.4932, 0.3362, 0.6929], ["O", 0.9769, 0.5141, 0.6405], ["O", 0.0035, 0.0095, 0.6448], ["Si", 0.3315, 0.6865, 0.7051], ["O", 0.9705, 0.175, 0.9112], ["Zr", 0.3364, 0.2442, 0.7903], ["O", 0.9986, 0.4513, 0.9063], ["Zr", 0.4879, 0.1044, 0.8775], ["N", 0.6566, 0.8177, 0.9547], ["N", 0.2836, 0.6892, 0.9064], ["O", 0.8556, 0.1862, 0.9599], ["Zr", 0.097, 0.3812, 0.8126], ["N", 0.5797, 0.0396, 0.8446], ["O", 0.8609, 0.701, 0.644], ["Si", 0.252, 0.7583, 0.8768], ["O", 0.3679, 0.6668, 0.6394], ["O", 0.3464, 0.9598, 0.7578], ["O", 0.0314, 0.8483, 0.6937], ["O", 0.6788, 0.1772, 0.687], ["O", 0.0746, 0.693, 0.7443], ["Zr", 0.6504, 0.0019, 0.7016], ["O", 0.0925, 0.6827, 0.8639], ["Zr", 0.1935, 0.0283, 0.6655], ["Zr", 0.0191, 0.3173, 0.88], ["O", 0.8461, 0.9778, 0.8596], ["O", 0.3416, 0.2382, 0.7459], ["O", 0.7933, 0.5425, 0.9057], ["O", 0.6129, 0.0104, 0.7439], ["O", 0.8085, 0.806, 0.9115], ["O", 0.6734, 0.5642, 0.8531], ["Zr", 0.3601, 0.5606, 0.875], ["O", 0.3662, 0.7502, 0.8543], ["O", 0.3597, 0.1858, 0.9623], ["O", 0.4981, 0.9794, 0.908], ["O", 0.8162, 0.4807, 0.8206], ["N", 0.4916, 0.4642, 0.6442], ["Zr", 0.9919, 0.1776, 0.6706], ["O", 0.3191, 0.5354, 0.6989], ["O", 0.3315, 0.6565, 0.9615], ["N", 0.4778, 0.815, 0.6884], ["O", 0.5169, 0.9563, 0.6397], ["O", 0.6601, 0.2378, 0.9092], ["N", 0.1698, 0.8566, 0.643], ["Si", 0.4109, 0.2061, 0.7187], ["Zr", 0.8143, 0.8251, 0.6716], ["Zr", 0.8082, 0.1623, 0.7685], ["O", 0.614, 0.1568, 0.7844], ["Si", 0.9843, 0.1693, 0.946], ["O", 0.8202, 0.7087, 0.9594], ["Zr", 0.6325, 0.5953, 0.927], ["Si", 0.4954, 0.8101, 0.6522], ["O", 0.8061, 0.7606, 0.7885], ["Zr", 0.4756, 0.8255, 0.9346], ["Si", 0.5073, 0.3242, 0.6551]]}, "definitions": "The barrier for holes is the channel's valence edge less the insulator's, and that for electrons is the insulator's conduction edge less the channel's. By our own rule, the glass's valence edge passes over one filled level for every 20 anions, which in oxides usually puts it 0.2 to 0.7 eV under the highest, and with nitrogen can put it further. Its conduction edge passes over up to as many empty levels that are spread over fewer than ten atoms.", "run_times": ["r²SCAN and HSE06 on the channel's crystal (4 atoms): 11 s on 16 vCPUs (Intel Xeon).", "melt, quench and vibrations of the glass with PET-MAD, 6 runs (104 atoms): 2,156 to 2,627 s each on 4 vCPUs (AMD EPYC).", "r²SCAN relaxation of the glass in the DFT code, 6 runs (104 atoms): 199 to 451 s each on 16 vCPUs (AMD EPYC, Intel Xeon).", "levels of the glass in the DFT code, once with HSE06 and twice with dielectric-dependent PBE0, 6 runs (104 atoms): 193 to 361 s each on 16 vCPUs (AMD EPYC, Intel Xeon).", "melt and quench of the insulator on the channel with PET-MAD, 10 runs (289 atoms): 654 to 1,839 s each on 16 vCPUs (AMD EPYC, Intel Xeon).", "r²SCAN relaxation of the stack in the DFT code, 10 runs (379 atoms): 376 to 595 s each on 16 vCPUs (AMD EPYC, Intel Xeon)."]}